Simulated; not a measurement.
{"formula": "K2ZnSiO4", "space_group": "Pca2_1", "property": "Bader charges", "method": {"name": "r²SCAN, with Bader's analysis of the density", "program": "our DFT code", "known_error": "In our tests on over 100 crystals, our DFT code's and VASP's mean charges of an element differed by 0.01 e in the median, and by about 0.3 e at most, in perchlorates, where our DFT code's match a calculation with all the electrons."}, "notes": ["A Bader charge is not an oxidation state: in a salt it's usually smaller, and in an alloy it also counts how the atoms share the space.", "Our own script averages the atoms' charges, and gives any maximum of the density on a bond between two like atoms of a non-metal or metalloid to those atoms.", "The remaining notes are on the crystal's structure and ground state.", "The gap in r²SCAN is typically 20 to 30% too narrow, by our tests."], "structure": {"cell": {"a": 10.862, "b": 5.408, "c": 15.617}, "sites": [["K", "4a", 0.017, 0.0055, 0], ["K", "4a", 0.0153, 0.5059, 0.3761], ["K", "4a", 0.2345, 0.5548, 0.7524], ["K", "4a", 0.239, 0.0517, 0.6209], ["Zn", "4a", 0.0085, 0.5089, 0.1264], ["Zn", "4a", 0.2413, 0.0374, 0.8741], ["Si", "4a", 0.0072, 0.0107, 0.2491], ["Si", "4a", 0.2349, 0.533, 0.5026], ["O", "4a", 0.0127, 0.2824, 0.727], ["O", "4a", 0.0253, 0.8293, 0.6628], ["O", "4a", 0.0835, 0.9159, 0.829], ["O", "4a", 0.1051, 0.4071, 0.5341], ["O", "4a", 0.1497, 0.0732, 0.2766], ["O", "4a", 0.1756, 0.5666, 0.0859], ["O", "4a", 0.2042, 0.8036, 0.4609], ["O", "4a", 0.2036, 0.3516, 0.9304]], "relaxed_in": "r²SCAN", "starting_structure": "a calculated one from the Materials Project"}, "values": {"mean_charges_e": {"K": 0.85, "Zn": 1.32, "Si": 3.3, "O": -1.58}, "mean_basin_volumes_Å3": {"K": 18.2, "Zn": 10.7, "Si": 2.8, "O": 16.2}}, "ground_state": {"method": "r²SCAN", "program": "our DFT code", "energy_above_hull_meV_per_atom": 0, "magnetic_order": "none"}, "run_times": {"this_property": ["Our DFT code, r²SCAN single point with Bader charges (64 atoms, 48 k-points): 68 s on 16 vCPUs (AMD EPYC)."]}}